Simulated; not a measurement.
{"subject": "A step of wet etching: the Si–O bond of Si(C₆H₅)(OH)₂–OSiH₃, attacked in water by H₃O⁺ (hydrolysis), with 3 further water molecules", "context": "The cluster is a free molecule that stands for one site of a low-k film or a silane's monolayer, with no lattice to hold it. The etchant is met in acid baths. Clusters and etchants are crossed systematically, so this needn't be a workable etch, and one step's rate isn't a film's etch rate.", "cluster_smiles": "O[Si:1](O)(c1ccccc1)[O:2][SiH3]", "etchant_smiles": "[OH3+:3]", "numbered_atoms": "1 is the centre, 2 leaves it, and 3 or an atom like it attacks. Protons on N, O, S and halogens are free to move, so the names are of the starting forms.", "total_charge": 1, "method": {"search": "A learned potential (OrbMol-v2), with a correction for the solvent that we fitted to DFT, searched at random for the complexes, intermediates and saddles, with protons passing directly or by way of the other molecules. It kept only paths on which the named etchant breaks the named bond, though a water may bind the centre too, and which leave the cluster's other bonds whole. So an attack by another of the molecules, on another bond or on a capping group may be faster. Most of that search ran on a quicker network that we taught to copy the potential, which then refined the lowest. All structures are closed shells, so no path by way of radicals, or of the solid's own electrons and holes, was searched.", "structures_and_vibrations": "B3LYP-D4 in PySCF, in a C-PCM continuum of water with SMD's radii (but at least 2 Å for metals), then converged the lowest candidates, followed each saddle downhill to both its ends by relaxations in short steps, and gave the vibrations, by differences of its forces. Its basis is def2-SVP on H to F, and def2-TZVP on heavier atoms without the main groups' f functions, with diffuse functions on N, chalcogens and halogens. Every structure, vibration and energy here is from DFT or beyond. ", "energies": "Final energies are single points by PySCF, in the def2-TZVPD basis with density fitting, in SMD's continuum of water at 25 °C, with SMD18's radii for Br and I and at least 2 Å for each metal. Elements past Kr have def2's scalar-relativistic core potentials, and there is no other relativity, no spin–orbit coupling and no counterpoise correction. The second continuum is C-PCM, with 1.2 times the van der Waals radii (1.32 Å for H, and at least 2.4 Å for metals) and no surface tensions. The values in a vacuum are on the same structures. There most ions with two or more negative charges don't bind their last electrons, which only the basis holds in. CCSD(T) is a composite estimate of its basis limit in a vacuum, with ωB97M-V's solvation energy added: Hartree–Fock in quadruple zeta, MP2's correlation extrapolated from triple and quadruple zeta (both by PySCF), and Psi4's DLPNO-CCSD(T) less its local MP2 in triple zeta, with its normal cut-offs, but for a tight one on pairs and looser ones on triples. The bases are jun-cc-pV(n+d)Z for H, B to F and Al to Cl, cc-pwCVnZ for the d block, and aug-cc-pwCVnZ less its highest diffuse shell for the heavier p block, with core potentials from Cu on. The d block's outer cores and the heavier p block's d shells are correlated, and other cores are frozen. On 14 small reactions of ours, the local approximation was 0.014 eV (0.6% of their mean size) from canonical CCSD(T) on average, and at most 0.04 eV (3%), and bound every complex a little too weakly.", "charges_and_bond_orders": "Charges, Wiberg's bond orders (both in intrinsic atomic orbitals) and frontier levels are ωB97M-V's in SMD. Atoms are numbered by their lines in that point's own structure, and angles are in degrees.", "free_energies": "A free energy adds to each method's energy the zero-point and thermal terms of a rigid rotor and harmonic oscillator, with Grimme's free-rotor entropy for soft modes, at 1 mol/L. Each state is the lowest arrangement that was found for it, with no symmetry number or entropy of conformers, so values are for one bond. Changes of conformer and of hydrogen bonds, the moves of protons away from an intermediate's centre or within the reactants' and products' complexes, and a metal's uptake of water are all taken to be fast.", "barriers_and_rates": "The barrier is the largest rise in free energy along the path, from the separate reactants, their complex, or any intermediate that is reached before that rise's top. B3LYP-D4, with estimated thermal terms, judges which minima off the path are so reached. But where such a minimum seemed deep enough to raise the barrier, and its way in lay within about 30 kJ/mol of that top, ωB97M-V at 25 °C settles it for all methods. Every method's barrier is along the path that is lowest by ωB97M-V, which needn't be its own lowest. Rates are Eyring's, with no tunnelling or recrossing. The continuum is that of pure water at 25 °C at every temperature, which is a rough stand-in for a hot or concentrated bath, and its own entropy is counted in the energy. Bringing molecules together costs a gas's entropy here, so a barrier from the separate reactants probably grows too fast with temperature, by roughly 15 kJ/mol in 100 K, and these rates give no reliable activation energy."}, "known_errors": "These calculations missed their check against measurements, in every method. On 31 measured rates of molecules in water, ωB97M-V's barriers are 13 kJ/mol (17%) off on average, which is over a hundredfold in rate. It orders 49 of 53 clearly different pairs of molecules' rates rightly, but its differences are about as far off as the measured ones are large. Against 19 etch rates of Si, Ge and their compounds, each taken as one site's barrier, it's 27 kJ/mol (30%) off, and orders only 16 of 21 clear pairs rightly, so it doesn't predict selectivities. Its 22 activation energies are 30 kJ/mol (51%) too low on average. No molecule tested an oxidation, fluoride's attack on Si, or any bond of Si or Ge but Si–O, and nothing tested HfO₂, ZrO₂, a low-k film or any III–V compound but AlN. For Si–O bonds, ωB97M-V's barriers are 13 kJ/mol (19%) too high on average for four methylsiloxanes with H₃O⁺ and OH⁻, but 30 (30%) too low against six etch rates of silica. H₃O⁺ has to stay beside the bond, and one of its own few waters attacks, so its barrier is probably higher than in a bath. Water's own path also runs in such a bath, so a barrier above water's doesn't mean that this etchant slows the step. In our own tests, three new searches in place of the one, with an earlier and less thorough way of following them up, moved 102 barriers by 4 kJ/mol (6%) on average, 13 of them by over 10, and by at most 26. Converging and vibrating the structures again in a triple-zeta basis on every atom moved 21 smaller cases' barriers by 1.2 kJ/mol (1.4%) on average, and by at most 4. The forces leave out the grid's response. Adding it, on a finer grid, moved 34 structures' free energies by 0.3 kJ/mol on average (0.4% of a typical barrier), and by at most 3.", "separate_reactants": {"about": "The zero of every level is the cluster alone at 1 mol/L, and the etchant together with its waters at 1 mol/L, each in the continuum.", "cluster": {"centre": "Si2", "centre's_charge": 1.84, "centre's_neighbours": [{"atoms": "Si2–O4", "group": "O(Si), which leaves", "length_ang": 1.632, "bond_order": 0.72, "charge": -1.02, "hydrogen_bonds_accepted": 0}, {"atoms": "Si2–O1", "group": "OH", "length_ang": 1.642, "bond_order": 0.77, "charge": -0.91, "hydrogen_bonds_accepted": 0, "angle_from_the_leaving_atom": 111}, {"atoms": "Si2–O3", "group": "OH", "length_ang": 1.648, "bond_order": 0.75, "charge": -0.91, "hydrogen_bonds_accepted": 0, "angle_from_the_leaving_atom": 103}, {"atoms": "Si2–C6", "group": "C(C)(C)", "length_ang": 1.848, "bond_order": 0.75, "charge": -0.46, "angle_from_the_leaving_atom": 111}], "highest_filled_eV": -9.468, "lowest_empty_eV": 0.739}, "etchant_with_its_waters": {"molecules": "H₃O⁺ + 3 H₂O", "highest_filled_eV": -12.24, "imaginary_modes_counted_as_real_per_cm": ["30i"]}}, "mechanism": "associative: the centre takes a new group, and the bond breaks afterwards", "lowest_path_found": [{"point": "the reactants' complex", "molecules": "Si₂C₆H₁₀O₃ + H₃O⁺ + 3 H₂O", "energy_without_thermal_terms_by_ωB97M-V_kJ_per_mol": -45.3, "centre": "Si2", "centre's_charge": 1.84, "centre's_neighbours": [{"atoms": "Si2–O10", "group": "O(Si), which leaves", "length_ang": 1.624, "bond_order": 0.75, "charge": -1.0, "hydrogen_bonds_accepted": 0}, {"atoms": "Si2–O1", "group": "OH", "length_ang": 1.665, "bond_order": 0.7, "charge": -0.86, "hydrogen_bonds_accepted": 1, "angle_from_the_leaving_atom": 109}, {"atoms": "Si2–O3", "group": "OH", "length_ang": 1.636, "bond_order": 0.78, "charge": -0.92, "hydrogen_bonds_accepted": 0, "angle_from_the_leaving_atom": 106}, {"atoms": "Si2–C4", "group": "C(C)(C)", "length_ang": 1.848, "bond_order": 0.75, "charge": -0.46, "angle_from_the_leaving_atom": 114}]}, {"point": "saddle 1", "what": "Between the two ends of its descents, Si2–O13 forms and H33 moves from O15 to O10.", "unstable_mode_per_cm": "491i", "that_mode_mostly_changes": ["O15–H33", "O10–H33"], "free_energy_at_25_C_kJ_per_mol": {"ωB97M-V": 79.7, "PBE0-D3(BJ)": 80.4, "r²SCAN-D4": 77.0, "LC-ωPBE-D3(BJ)": 79.4, "ωB97M-V in C-PCM": 82.3}, "energy_without_thermal_terms_by_ωB97M-V_kJ_per_mol": 13.8, "centre": "Si2", "centre's_charge": 1.78, "centre's_neighbours": [{"atoms": "Si2–O10", "group": "OH(Si), which leaves", "length_ang": 1.815, "bond_order": 0.47, "charge": -0.9, "hydrogen_bonds_accepted": 0}, {"atoms": "Si2–O1", "group": "OH", "length_ang": 1.645, "bond_order": 0.77, "charge": -0.91, "hydrogen_bonds_accepted": 0, "angle_from_the_leaving_atom": 96}, {"atoms": "Si2–O3", "group": "OH", "length_ang": 1.653, "bond_order": 0.75, "charge": -0.89, "hydrogen_bonds_accepted": 0, "angle_from_the_leaving_atom": 89}, {"atoms": "Si2–C4", "group": "C(C)(C)", "length_ang": 1.858, "bond_order": 0.73, "charge": -0.44, "angle_from_the_leaving_atom": 95}, {"atoms": "Si2–O13", "group": "OH₂", "length_ang": 2.04, "bond_order": 0.32, "charge": -0.7, "hydrogen_bonds_accepted": 0, "angle_from_the_leaving_atom": 175}], "other_changing_bonds": [{"atoms": "O10–H33", "length_ang": 1.189, "bond_order": 0.43}, {"atoms": "O15–H33", "length_ang": 1.225, "bond_order": 0.4}]}, {"point": "intermediate 1", "what": "an adduct", "molecules": "Si₂C₆H₁₃O₄⁺ + 3 H₂O", "free_energy_at_25_C_kJ_per_mol": {"ωB97M-V": 76.1, "PBE0-D3(BJ)": 78.2, "r²SCAN-D4": 76.5, "LC-ωPBE-D3(BJ)": 74.7, "ωB97M-V in C-PCM": 77.5}, "energy_without_thermal_terms_by_ωB97M-V_kJ_per_mol": 10.8, "centre": "Si2", "centre's_charge": 1.78, "centre's_neighbours": [{"atoms": "Si2–O10", "group": "OH(Si), which leaves", "length_ang": 1.869, "bond_order": 0.42, "charge": -0.86, "hydrogen_bonds_accepted": 0}, {"atoms": "Si2–O1", "group": "OH", "length_ang": 1.652, "bond_order": 0.76, "charge": -0.9, "hydrogen_bonds_accepted": 0, "angle_from_the_leaving_atom": 93}, {"atoms": "Si2–O3", "group": "OH", "length_ang": 1.654, "bond_order": 0.74, "charge": -0.89, "hydrogen_bonds_accepted": 0, "angle_from_the_leaving_atom": 87}, {"atoms": "Si2–C4", "group": "C(C)(C)", "length_ang": 1.859, "bond_order": 0.74, "charge": -0.44, "angle_from_the_leaving_atom": 93}, {"atoms": "Si2–O13", "group": "OH₂", "length_ang": 1.93, "bond_order": 0.39, "charge": -0.69, "hydrogen_bonds_accepted": 0, "angle_from_the_leaving_atom": 177}]}, {"point": "saddle 2", "what": "Between the two ends of its descents, Si2–O10 breaks and H26 moves from O12 to O14.", "unstable_mode_per_cm": "494i", "that_mode_mostly_changes": ["O12–H26", "O14–H26"], "free_energy_at_25_C_kJ_per_mol": {"ωB97M-V": 76.4, "PBE0-D3(BJ)": 76.3, "r²SCAN-D4": 74.0, "LC-ωPBE-D3(BJ)": 74.2, "ωB97M-V in C-PCM": 78.2}, "energy_without_thermal_terms_by_ωB97M-V_kJ_per_mol": 17.2, "centre": "Si2", "centre's_charge": 1.79, "centre's_neighbours": [{"atoms": "Si2–O10", "group": "OH(Si), which leaves", "length_ang": 2.097, "bond_order": 0.28, "charge": -0.85, "hydrogen_bonds_accepted": 0}, {"atoms": "Si2–O1", "group": "OH", "length_ang": 1.655, "bond_order": 0.74, "charge": -0.89, "hydrogen_bonds_accepted": 0, "angle_from_the_leaving_atom": 81}, {"atoms": "Si2–O3", "group": "OH", "length_ang": 1.651, "bond_order": 0.76, "charge": -0.9, "hydrogen_bonds_accepted": 0, "angle_from_the_leaving_atom": 86}, {"atoms": "Si2–C4", "group": "C(C)(C)", "length_ang": 1.857, "bond_order": 0.74, "charge": -0.44, "angle_from_the_leaving_atom": 87}, {"atoms": "Si2–O12", "group": "OH", "length_ang": 1.773, "bond_order": 0.53, "charge": -0.77, "hydrogen_bonds_accepted": 1, "angle_from_the_leaving_atom": 178}], "other_changing_bonds": [{"atoms": "O12–H26", "length_ang": 1.206, "bond_order": 0.41}, {"atoms": "O14–H26", "length_ang": 1.203, "bond_order": 0.42}]}, {"point": "the products' complex", "molecules": "SiC₆H₈O₃ + SiH₄O + H₃O⁺ + 2 H₂O", "energy_without_thermal_terms_by_ωB97M-V_kJ_per_mol": -25.3, "centre": "Si2", "centre's_charge": 1.85, "centre's_neighbours": [{"atoms": "Si2–O10", "group": "OH(Si), which leaves", "length_ang": 4.827, "bond_order": 0, "charge": -0.89, "hydrogen_bonds_accepted": 1}, {"atoms": "Si2–O1", "group": "OH", "length_ang": 1.648, "bond_order": 0.74, "charge": -0.88, "hydrogen_bonds_accepted": 1}, {"atoms": "Si2–O3", "group": "OH", "length_ang": 1.638, "bond_order": 0.78, "charge": -0.9, "hydrogen_bonds_accepted": 0}, {"atoms": "Si2–C4", "group": "C(C)(C)", "length_ang": 1.843, "bond_order": 0.77, "charge": -0.46}, {"atoms": "Si2–O15", "group": "OH", "length_ang": 1.661, "bond_order": 0.71, "charge": -0.87, "hydrogen_bonds_accepted": 1}]}], "barrier": {"range_over_the_methods_kJ_per_mol": 5.3, "that_range_as_percent_of_ωB97M-V's_barrier": 7, "by_ωB97M-V_it_runs": "from the separate reactants to saddle 1", "its_parts_by_ωB97M-V_kJ_per_mol": {"energy_in_a_vacuum": -41.0, "the_continuum": 54.8, "zero_point_energy": 5.7, "thermal_enthalpy": -4.1, "minus_T_times_entropy": 64.3}, "the_same_rise_by_the_structures'_B3LYP-D4_kJ_per_mol": 89.7}, "rates": [{"celsius": 25, "barrier_by_ωB97M-V_kJ_per_mol": 79.7, "log10_of_the_rate_per_second_with_1_mol_per_L_of_etchant": {"ωB97M-V": -1.2, "PBE0-D3(BJ)": -1.3, "r²SCAN-D4": -0.7, "LC-ωPBE-D3(BJ)": -1.1, "ωB97M-V in C-PCM": -1.6}, "log10_of_the_dilute_rate_constant_from_the_separate_reactants_by_ωB97M-V_L_per_mol_s": -1.2}, {"celsius": 80, "barrier_by_ωB97M-V_kJ_per_mol": 91.0, "log10_of_the_rate_per_second_with_1_mol_per_L_of_etchant": {"ωB97M-V": -0.6, "PBE0-D3(BJ)": -0.7, "r²SCAN-D4": -0.2, "LC-ωPBE-D3(BJ)": -0.5, "ωB97M-V in C-PCM": -1.0}}, {"celsius": 160, "barrier_by_ωB97M-V_kJ_per_mol": 107.1, "log10_of_the_rate_per_second_with_1_mol_per_L_of_etchant": {"ωB97M-V": 0.0, "PBE0-D3(BJ)": 0.0, "r²SCAN-D4": 0.4, "LC-ωPBE-D3(BJ)": 0.1, "ωB97M-V in C-PCM": -0.3}}], "another_path": {"mechanism": "direct: no adduct of the new group was found to lie on the path", "points": ["the reactants' complex", {"point": "saddle 3", "what": "Between the two ends of its descents, Si2–O15 forms, Si2–O10 breaks, H27 moves from O12 to O10 and H34 moves from O15 to O14.", "unstable_mode_per_cm": "572i", "that_mode_mostly_changes": ["O10–H27", "O12–H27"], "free_energy_at_25_C_kJ_per_mol": {"ωB97M-V": 90.3, "PBE0-D3(BJ)": 88.6, "r²SCAN-D4": 86.6, "LC-ωPBE-D3(BJ)": 86.5, "ωB97M-V in C-PCM": 97.2}, "energy_without_thermal_terms_by_ωB97M-V_kJ_per_mol": 29.4, "centre": "Si2", "centre's_charge": 1.78, "centre's_neighbours": [{"atoms": "Si2–O10", "group": "O(Si), which leaves", "length_ang": 1.858, "bond_order": 0.46, "charge": -0.91, "hydrogen_bonds_accepted": 1}, {"atoms": "Si2–O1", "group": "OH", "length_ang": 1.651, "bond_order": 0.76, "charge": -0.9, "hydrogen_bonds_accepted": 0, "angle_from_the_leaving_atom": 94}, {"atoms": "Si2–O3", "group": "OH", "length_ang": 1.655, "bond_order": 0.75, "charge": -0.9, "hydrogen_bonds_accepted": 0, "angle_from_the_leaving_atom": 94}, {"atoms": "Si2–C4", "group": "C(C)(C)", "length_ang": 1.86, "bond_order": 0.73, "charge": -0.44, "angle_from_the_leaving_atom": 93}, {"atoms": "Si2–O15", "group": "OH₂", "length_ang": 1.961, "bond_order": 0.35, "charge": -0.7, "hydrogen_bonds_accepted": 0, "angle_from_the_leaving_atom": 175}], "other_changing_bonds": [{"atoms": "O10–H27", "length_ang": 1.218, "bond_order": 0.4}, {"atoms": "O12–H27", "length_ang": 1.195, "bond_order": 0.43}], "other_imaginary_modes_counted_as_real_per_cm": ["6i"]}, "the products' complex"], "barrier_at_25_C_kJ_per_mol": {"ωB97M-V": 90.3, "PBE0-D3(BJ)": 88.6, "r²SCAN-D4": 86.6, "LC-ωPBE-D3(BJ)": 86.5, "ωB97M-V in C-PCM": 97.2}}, "net_reaction": {"about": "That bond's reaction with the neutral reagent, between separate molecules in the continuum with no explicit water, each at 1 mol/L but for water, which is pure. Against eight measured equilibria, ωB97M-V's net reactions are 28 kJ/mol (109%) too favourable for the four in which HF replaces a borate's OH, and 6 (47%) off on average for the rest.", "smiles": "O + O[Si](O)(O[SiH3])c1ccccc1 >> O[SiH3] + O[Si](O)(O)c1ccccc1", "free_energy_at_25_C_kJ_per_mol": {"ωB97M-V": 5.7, "PBE0-D3(BJ)": 6.5, "r²SCAN-D4": 4.7, "LC-ωPBE-D3(BJ)": 8.6, "CCSD(T)": 7.6, "ωB97M-V in C-PCM": 5.8}, "energy_without_thermal_terms_by_ωB97M-V_kJ_per_mol": 20.5}, "starts_in_the_search": 6281, "series": ["Si(OH)₂R–OSiH₃, in which what changes is the group R on the centre", "Si(C₆H₅)(OH)₂–OSiH₃ with each etchant"], "structures_ang": {"the separate cluster": ["O -2.459 1.404 0.023", "Si -1.330 0.596 0.899", "O -1.122 1.272 2.387", "O -1.828 -0.916 1.258", "Si -1.733 -2.525 0.921", "C 0.217 0.562 -0.112", "C 0.314 1.187 -1.370", "C 1.500 1.130 -2.109", "C 2.609 0.443 -1.602", "C 2.530 -0.185 -0.354", "C 1.345 -0.126 0.383", "H -3.329 1.577 0.413", "H -0.831 2.196 2.429", "H -3.106 -3.080 0.894", "H -1.080 -2.733 -0.394", "H -0.943 -3.199 1.979", "H -0.545 1.724 -1.779", "H 1.559 1.621 -3.084", "H 3.536 0.398 -2.180", "H 3.395 -0.722 0.045", "H 1.301 -0.623 1.356"], "the reactants' complex": ["O 0.303 -1.434 1.974", "Si -1.061 -0.725 1.336", "O -1.878 -1.785 0.395", "C -0.464 0.737 0.376", "C -1.248 1.253 -0.678", "C -0.815 2.358 -1.418", "C 0.411 2.965 -1.117", "C 1.196 2.470 -0.072", "C 0.760 1.367 0.669", "O -2.076 -0.342 2.545", "Si -2.689 0.783 3.583", "O 0.781 -0.377 -2.787", "O -0.110 -2.658 -1.566", "O 2.977 -0.603 -1.153", "O 1.861 -2.487 0.099", "H 0.209 -2.032 2.734", "H -1.375 -2.162 -0.364", "H -2.202 0.785 -0.930", "H -1.434 2.746 -2.231", "H 0.751 3.826 -1.698", "H 2.152 2.942 0.167", "H 1.388 0.988 1.480", "H -2.013 0.654 4.895", "H -4.139 0.528 3.739", "H -2.468 2.143 3.037", "H 0.223 0.376 -2.524", "H 0.899 -0.287 -3.746", "H 2.249 -0.406 -1.795", "H -0.264 -3.415 -2.153", "H 0.126 -1.890 -2.145", "H 3.072 0.201 -0.619", "H 2.382 -1.696 -0.350", "H 1.128 -2.714 -0.574", "H 1.369 -2.107 0.890"], "saddle 1": ["O 0.168 -2.288 0.179", "Si 0.140 -0.940 -0.763", "O 0.073 -1.019 -2.412", "C 0.527 0.684 0.053", "C 0.361 1.895 -0.644", "C 0.660 3.119 -0.038", "C 1.116 3.153 1.285", "C 1.274 1.958 1.996", "C 0.987 0.734 1.382", "O -1.659 -0.704 -0.724", "Si -2.752 -0.745 -2.004", "O 3.528 0.868 -1.490", "O 2.136 -1.316 -0.955", "O -1.893 -2.892 1.986", "O -2.492 -0.360 1.512", "H -0.627 -2.528 0.701", "H 0.883 -1.254 -2.887", "H -0.002 1.886 -1.676", "H 0.533 4.050 -0.597", "H 1.346 4.109 1.762", "H 1.627 1.979 3.031", "H 1.126 -0.192 1.946", "H -4.076 -0.550 -1.370", "H -2.481 0.355 -2.952", "H -2.704 -2.057 -2.681", "H -1.913 0.255 1.995", "H 4.402 0.916 -1.070", "H 3.027 1.612 -1.113", "H 2.708 -0.508 -1.135", "H 2.510 -1.753 -0.172", "H -2.605 -3.518 1.777", "H -1.518 -3.201 2.827", "H -2.083 -0.477 0.363", "H -2.329 -1.272 1.889"], "intermediate 1": ["O 0.996 1.658 -2.184", "Si 0.061 0.417 -1.624", "O -1.203 -0.161 -2.521", "C 0.474 -0.409 -0.011", "C 1.753 -0.293 0.563", "C 2.060 -0.934 1.766", "C 1.094 -1.715 2.410", "C -0.184 -1.842 1.851", "C -0.492 -1.187 0.653", "O -1.172 1.582 -0.840", "Si -2.824 1.751 -1.182", "O -0.556 1.240 3.267", "O 1.324 -0.743 -2.507", "O -0.221 2.772 1.099", "O 1.154 -3.241 -1.822", "H 0.654 2.551 -2.029", "H -1.035 -0.867 -3.160", "H 2.522 0.304 0.066", "H 3.057 -0.829 2.202", "H 1.334 -2.223 3.347", "H -0.942 -2.451 2.350", "H -1.496 -1.291 0.233", "H -3.000 2.168 -2.586", "H -3.273 2.821 -0.263", "H -3.537 0.493 -0.889", "H 0.088 1.434 3.968", "H -0.380 0.315 3.022", "H -0.338 2.222 1.925", "H 1.286 -1.734 -2.285", "H 1.482 -0.641 -3.461", "H -0.785 2.120 0.014", "H -0.673 3.614 1.268", "H 0.755 -3.240 -0.935", "H 2.021 -3.662 -1.704"], "saddle 2": ["O -0.076 2.575 0.909", "Si 0.895 1.352 0.361", "O 2.395 1.711 -0.227", "C 0.107 -0.279 -0.045", "C 0.900 -1.378 -0.422", "C 0.314 -2.603 -0.762", "C -1.078 -2.750 -0.714", "C -1.879 -1.669 -0.328", "C -1.290 -0.443 -0.004", "O 0.157 2.030 -1.482", "Si -0.959 3.265 -1.728", "O 1.547 0.832 1.925", "O 0.183 -2.951 2.595", "O 0.320 -0.507 3.508", "O 0.544 0.268 -3.363", "H -0.093 2.721 1.866", "H 2.417 2.133 -1.097", "H 1.989 -1.281 -0.460", "H 0.944 -3.444 -1.063", "H -1.537 -3.707 -0.975", "H -2.965 -1.780 -0.286", "H -1.929 0.396 0.282", "H -1.185 3.309 -3.193", "H -2.234 2.973 -1.041", "H -0.382 4.543 -1.265", "H 0.923 0.170 2.718", "H 2.209 1.386 2.370", "H 0.287 1.362 -2.233", "H 0.157 -2.946 1.622", "H -0.624 -3.419 2.864", "H -0.580 -0.153 3.608", "H 0.226 -1.451 3.151", "H -0.069 0.345 -4.112", "H 0.367 -0.609 -2.981"], "the products' complex": ["O -0.506 1.447 2.243", "Si 0.452 2.162 1.109", "O 0.266 3.773 1.338", "C -0.011 1.478 -0.539", "C -1.296 0.949 -0.769", "C -1.641 0.423 -2.018", "C -0.705 0.414 -3.057", "C 0.576 0.941 -2.848", "C 0.919 1.469 -1.599", "O -0.780 -2.426 0.251", "Si -2.357 -2.721 -0.162", "O 1.532 -1.782 -0.965", "O 0.109 -1.258 2.524", "O 2.363 -0.926 1.242", "O 2.042 1.728 1.317", "H -0.709 1.911 3.070", "H 0.768 4.401 0.796", "H -2.034 0.937 0.036", "H -2.642 0.016 -2.179", "H -0.972 -0.002 -4.031", "H 1.308 0.940 -3.659", "H 1.925 1.869 -1.450", "H -3.226 -1.571 0.185", "H -2.368 -2.955 -1.622", "H -2.865 -3.928 0.540", "H 0.625 -2.055 -0.666", "H 2.073 -1.255 0.277", "H 1.385 -1.041 -1.579", "H 0.013 -1.638 3.411", "H -0.212 -0.327 2.575", "H 1.577 -1.154 1.841", "H 2.381 0.077 1.228", "H -0.556 -2.047 1.138", "H 2.564 2.149 2.020"], "saddle 3": ["O 0.850 0.933 -2.207", "Si 0.964 0.887 -0.561", "O 1.751 2.062 0.300", "C 0.488 -0.680 0.322", "C -0.302 -1.645 -0.331", "C -0.724 -2.798 0.338", "C -0.367 -3.002 1.676", "C 0.416 -2.052 2.339", "C 0.842 -0.902 1.665", "O -0.708 1.657 -0.308", "Si -1.661 1.603 1.080", "O -1.890 2.037 -2.370", "O -3.315 -0.125 -2.463", "O 4.294 -0.324 1.158", "O 2.777 0.221 -0.902", "H 3.754 -0.488 1.949", "H 1.205 2.782 0.646", "H -0.598 -1.495 -1.373", "H -1.335 -3.538 -0.185", "H -0.701 -3.901 2.201", "H 0.696 -2.206 3.384", "H 1.448 -0.167 2.201", "H -2.682 2.660 0.911", "H -2.314 0.285 1.221", "H -0.799 1.884 2.247", "H 4.870 0.420 1.400", "H -1.329 1.918 -1.322", "H -2.402 2.862 -2.416", "H -2.527 1.248 -2.448", "H -4.142 -0.087 -1.956", "H 0.042 1.277 -2.618", "H -2.773 -0.787 -2.003", "H 2.819 -0.558 -1.481", "H 3.351 0.018 -0.095"]}, "run_times": ["search by a learned potential (OrbMol-v2) plus a model of solvation (34 atoms): 770 s on 32 vCPUs (Intel Xeon).", "convergence of saddles, with the descents to their ends, by B3LYP-D4 in C-PCM water, in PySCF, 7 runs (34 atoms): 791 to 1,983 s each on 16 vCPUs (AMD EPYC, Intel Xeon).", "relaxation of the lowest candidates by B3LYP-D4 in C-PCM water, in PySCF, 4 runs (34 atoms): 93 to 859 s each on 16 vCPUs (AMD EPYC).", "vibrations by B3LYP-D4 in C-PCM water, in PySCF, 6 runs (34 atoms): 876 to 1,849 s each on 32 vCPUs (AMD EPYC, Intel Xeon).", "def2-TZVPD single points in PySCF, in four functionals in SMD water, and in ωB97M-V also in C-PCM and a vacuum, 7 runs (34 atoms): 1,077 to 1,267 s each on 8 vCPUs (AMD EPYC, Intel Xeon).", "search by a learned potential (OrbMol-v2) plus a model of solvation, 3 runs (13 to 21 atoms): 216 to 310 s each on 16 vCPUs (AMD EPYC).", "relaxation of the lowest candidates by B3LYP-D4 in C-PCM water, in PySCF (21 atoms): 355 s on 8 vCPUs (AMD EPYC).", "vibrations by B3LYP-D4 in C-PCM water, in PySCF, 2 runs (18 to 21 atoms): 297 to 444 s each on 16 vCPUs (AMD EPYC).", "relaxation of the lowest candidates by B3LYP-D4 in C-PCM water, in PySCF, 4 runs (3 to 18 atoms): 17 to 396 s each on 4 vCPUs (AMD EPYC).", "vibrations by B3LYP-D4 in C-PCM water, in PySCF, 3 runs (3 to 13 atoms): 7 to 149 s each on 4 vCPUs (AMD EPYC, Intel Xeon).", "search by a learned potential (OrbMol-v2) plus a model of solvation, 2 runs (3 to 6 atoms): 10 to 18 s each on 4 vCPUs (AMD EPYC).", "def2-TZVPD single points in PySCF, in four functionals in SMD water, and in ωB97M-V also in C-PCM and a vacuum, 5 runs (3 to 21 atoms): 18 to 479 s each on 4 vCPUs (AMD EPYC)."]}